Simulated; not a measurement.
{"formula": "Tl3NpBr6", "space_group": "P2_1/c", "property": "relaxed structure and formation energy", "method": {"name": "r²SCAN+U (U = 1 eV on Np)", "program": "dft", "known_error": "On 18 oxides and halides of Np and Pu in our tests, each left out of the fit of its elements' energies, it missed measured formation enthalpies by 0.04 eV per atom on average, but, partly against estimated enthalpies, it put some halides 0.05 to 0.27 too low."}, "notes": ["A learned potential took the relaxation's first steps, and DFT finished it. No distortion of lower symmetry was looked for, except any that an order of spins or orbitals brings, so the crystal may be unstable against one.", "The values with spin–orbit coupling rest on a further run, with no atom moved and the spins started along c. All the others leave it out.", "The hull is built from a list of measured and predicted phases of these elements, in the same method. Most of those were relaxed by a learned potential and then loosely by DFT, which in a few left the potential's cell as it was.", "The energies of the metals with a U, and of O₂, F₂ and Cl₂, each have a shift that is fitted to measured formation enthalpies.", "In our tests on halides, partly against estimated enthalpies, the method favoured trivalent Np too much, by up to 0.25 eV per atom, which bears on the energy above the hull.", "A label such as Tl1 counts that element's sites, in the structure's order.", "The formation energy is relative to hcp Tl, Np's fitted energy and solid Br₂.", "Our list of phases has no other structure of this formula, so none was compared.", "The moments on neptunium are the spins alone, without the orbital moment, which opposes the spin and is usually as large or larger. The real moments on neptunium, and their order, may be quite different, or they may vanish.", "Neptunium has no stable isotope, so this crystal is radioactive.", "The formation energy isn't corrected for spin–orbit coupling.", "In our tests on NpO₂ and PuO₂, the gap in r²SCAN+U was 0.9 to 1.4 eV too narrow (against the measured gaps in McCleskey et al., J. Appl. Phys. 113, 013515, 2013).", "With spin–orbit coupling a gap in r²SCAN+U is usually too narrow, so it needn't be nearer the real one than the gap without.", "r²SCAN+U can choose the wrong magnetic order, or give one to a crystal that really has none."], "caution": "Some of these results are doubtful; see the notes after them.", "values": {"formation_energy_eV_per_atom": -1.379, "energy_above_hull_meV_per_atom": 28, "band_gap_eV": 2.72, "gap_is_direct": false, "least_direct_gap_eV": 2.77, "density_g_per_cm3": 5.91, "volume_Å3_per_atom": 37.39, "magnetic_order": "ferromagnetic", "kind_of_order_is_decided_in_this_method": false, "net_moment_μB_per_formula_unit": 4.0, "band_gap_with_spin_orbit_eV": 2.27, "dimensions_of_bonding": 3, "is_polar": false, "nearest_neighbours_Å": {"Np–Br": 2.91, "Tl–Br": 3.27}, "neighbours": {"Tl1": "6 Br (2 at 3.28, 2 at 3.30 and 2 at 3.32 Å) [TlBr₆ octahedron, angles 79 to 101°]", "Tl2": "7 Br at 3.27 to 3.70 Å [1 more Br at 4.37 Å]", "Np": "6 Br at 2.91 Å [NpBr₆ octahedron]", "Br1": "1 Np at 2.91 Å and 4 Tl at 3.28 to 3.70 Å", "Br2": "1 Np at 2.91 Å and 3 Tl (1 at 3.32, 1 at 3.44 and 1 at 3.51 Å)", "Br3": "1 Np at 2.91 Å and 3 Tl (1 at 3.27, 1 at 3.30 and 1 at 3.34 Å)"}, "lowest_mixture_of_other_formulas": [{"formula": "Tl2NpBr5", "space_group": "Pnma", "share_of_atoms": 0.8, "formation_energy_eV_per_atom": -1.516, "structure_is_by_analogy": true}, {"formula": "TlBr", "space_group": "Cmcm", "share_of_atoms": 0.2, "formation_energy_eV_per_atom": -0.975, "structure_is_from": "the Materials Project"}], "energy_above_that_mixture_meV_per_atom": 28}, "structure": {"cell": {"a": 7.675, "b": 8.714, "c": 13.042, "beta": 120.99}, "sites": [["Tl", "2a", 0, 0, 0], ["Tl", "4e", 0.1973, 0.0909, 0.7369], ["Np", "2d", 0.5, 0, 0.5], ["Br", "4e", 0.1345, 0.1657, 0.4477], ["Br", "4e", 0.2686, 0.7153, 0.4206], ["Br", "4e", 0.4146, 0.0682, 0.2603]], "relaxed_in": "r²SCAN+U (U = 1 eV on Np)", "before_relaxation": {"source": "a calculated one from the Alexandria database", "space_group": "P2_1/c", "cell": {"a": 7.822, "b": 8.684, "c": 13.387, "beta": 121.93}, "sites": [["Tl", "2a", 0, 0, 0], ["Tl", "4e", 0.2013, 0.083, 0.7332], ["Np", "2d", 0.5, 0, 0.5], ["Br", "4e", 0.1437, 0.1695, 0.4479], ["Br", "4e", 0.2638, 0.719, 0.4204], ["Br", "4e", 0.4097, 0.0667, 0.2649]]}}, "notes_on_the_results": {"notes": ["Through its 6 Br, Tl1 shares faces with 2 Tl, edges with 2 Tl, and corners with 4 Tl (Tl–Br–Tl 109 to 123°) and 6 Np. Through its 7 Br, Tl2 shares a face with 1 Tl, edges with 4 Tl and 3 Np, and corners with 6 Tl and 1 Np. Through its 6 Br, Np shares edges with 6 Tl, and corners with 8 Tl.", "The magnetic order is undecided, since the lowest states are too close to rank with confidence. The spins lie 7.7 Å or more apart and hardly couple, so they would be paramagnetic at all but the lowest temperatures.", "Occupations of the f shells' natural orbitals, out of 1 for each spin, with U = 1 eV on Np: Np, majority 1.00 × 4, 0.04 × 2, 0.01 and minority 0.04, 0.03 × 2, 0.01 × 3, 0.00. These 5f orbitals are found without spin–orbit coupling, which would mix them, so the real states are combinations of them.", "The electrons with a U may settle in several states, and this is the lowest that a search found in this cell.", "The band gap is indirect, from the zone-boundary point k = (0, 0.5, 0.5) to the zone-boundary point k = (0.5, 0.5, 0). Both edges of the gap belong to the majority spin. The least direct gap within one spin lies at a point near k = (0, 0.44, 0). Here k is in the reciprocal axes of the conventional cell."]}, "run_times": {"relaxation_and_ground_state": ["The learned potential PET-OMat, first guess at the structure, which DFT may not use (20 atoms): 10 s on 4 vCPUs (AMD EPYC).", "r²SCAN+U single point, 5 runs (20 atoms, spin-polarised): from 70 s (8 k-points, light settings) to 22 min (12 k-points) on 4 vCPUs (Intel Xeon), summing to 28 min.", "r²SCAN+U single point, 8 runs (spin-polarised, light settings): from 10 s (20 atoms, 12 k-points) to 63 s (40 atoms, 9 k-points) on 16 vCPUs, summing to 4.2 min.", "r²SCAN+U search for the lowest filling of the orbitals, 2 runs (20 atoms, 4 k-points, spin-polarised, light settings): 5.5 to 12 min each on 4 vCPUs (Intel Xeon).", "r²SCAN+U relaxation, with its SCF unconverged, 3 runs (20 atoms, spin-polarised): from 4.6 min (12 k-points, 6 steps) to 11 min (60 k-points) on 16 vCPUs (Intel Xeon), summing to 21 min.", "r²SCAN+U relaxation (20 atoms, 12 k-points, spin-polarised, 13 steps): 29 min on 16 vCPUs (Intel Xeon).", "r²SCAN+U relaxation, 2 runs (20 atoms, 60 k-points, spin-polarised, 2 steps): 8.2 to 8.4 min each on 32 vCPUs (Intel Xeon).", "r²SCAN+U single point with band energies, 4 runs (20 atoms, spin-polarised): from 49 s (60 k-points, bands at 46 k-points) to 3.1 min (60 k-points, bands at 62 k-points) on 16 vCPUs, summing to 7.0 min.", "r²SCAN+U+SOC single point with band energies (20 atoms, 12 k-points, bands at 18 k-points): 7.9 min on 16 vCPUs (Intel Xeon).", "r²SCAN+U+SOC single point with band energies (20 atoms, 12 k-points, with a search for the band edges over many further k-points): 25 min on 32 vCPUs (Intel Xeon).", "Together these used 44 vCPU-hours."]}}